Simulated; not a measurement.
{"formula": "C2H9Cl2N5", "space_group": "P2_1/c", "property": "relaxed structure and formation energy", "method": {"name": "r²SCAN+rVV10", "program": "dft", "known_error": "On molecular and organic crystals with hydrogen in our tests, none with a Hubbard U, it put 14 formation energies 0.1 eV per atom below their measured enthalpies, and made volumes 5% too small, on average. Its competing phases and elements may have used any of our builds. Put on one zero, their energies agreed within 0.13 meV per atom in nine of ten, but about one magnetic run in fifty ended in another state."}, "notes": ["The hull is built from a list of measured and predicted phases of these elements, in the same method. Most of those were relaxed by a learned potential and then loosely by DFT, which in a few left the potential's cell as it was.", "The formation energy leaves out zero-point energy, which matters with so much hydrogen, and in our tests those of compounds rich in N–H bonds lay 0.06 to 0.19 eV per atom below their measured enthalpies.", "The cohesive energy is relative to free atoms, and not to free molecules.", "An organic compound can lie far above the hull and still keep, since its bonds change only over high barriers.", "The groups are judged by their atoms' distances, and leave out bonds to metals.", "A label such as C1 counts that element's sites, in the structure's order.", "The formation energy is relative to graphite, H₂ molecules, N₂ molecules and Cl₂ molecules.", "Our list of phases has no other structure of this formula, so none was compared.", "In a crystal of molecules, the gap in r²SCAN+rVV10 was typically 35 to 45% narrower than by G₀W₀ in our tests."], "values": {"formation_energy_eV_per_atom": -0.461, "energy_above_hull_meV_per_atom": 47, "cohesive_energy_eV_per_atom": 3.96, "band_gap_eV": 4.22, "gap_is_direct": true, "least_direct_gap_eV": 4.22, "density_g_per_cm3": 1.68, "volume_Å3_per_atom": 9.56, "magnetic_order": "none", "covalent_groups_of_non_metals_per_formula_unit": {"C2H9N5": 1}, "dimensions_of_bonding": 0, "is_polar": false, "nearest_neighbours_Å": {"H–N": 1.01, "C–N": 1.31, "H–Cl": 2.06}, "neighbours": {"C1 and C2": "3 N at 1.31 to 1.37 Å", "H1": "1 N at 1.01 Å, facing 1 Cl at 2.68 Å (N–H···Cl 133°)", "H2, H3, H4, H5 and H7": "1 N at 1.02 to 1.04 Å, facing 1 Cl at 2.06 to 2.22 Å (N–H···Cl 157 to 166°)", "H6, H8 and H9": "1 N at 1.02 Å, facing 1 Cl at 2.31 to 2.49 Å (N–H···Cl 124 to 153°)", "N1, N2, N4 and N5": "2 H at 1.01 to 1.03 Å (116 to 121° apart) and 1 C at 1.31 to 1.33 Å", "N3": "1 H at 1.04 Å and 2 C at 1.36 and 1.37 Å (C–N–C 128°)", "Cl1": "1 H at 2.06 Å", "Cl2": "2 H at 2.18 Å (105° apart)"}, "lowest_mixture_of_other_formulas": [{"formula": "NH4Cl", "space_group": "P-43m", "share_of_atoms": 0.667, "formation_energy_eV_per_atom": -0.706, "structure_is_from": "the Materials Project"}, {"formula": "C3H6N6", "space_group": "P2_1/c", "share_of_atoms": 0.139, "formation_energy_eV_per_atom": -0.23}, {"formula": "N2", "space_group": "P4_2/mnm", "share_of_atoms": 0.111, "formation_energy_eV_per_atom": -0.047, "structure_is_from": "the Materials Project"}, {"formula": "C", "share_of_atoms": 0.083}], "energy_above_that_mixture_meV_per_atom": 47}, "measured": ["Measured at 298 K: a = 6.437 Å, b = 16.934 Å, c = 6.653 Å and β = 98.69° (Portalone, Acta Crystallographica E, 2008; COD 2217955). The relaxed volume is 4.0% smaller. In the measured cell, the relaxed fractional coordinates put every atom but H within 0.08 Å of its measured place, and every H within 0.26 Å. A measured place of H is often rough, above all where it was found with X-rays, which hardly see H and put it too near the atom that it is bonded to.", "Measured: volume 9.96 Å³/atom (298 K, diffraction)."], "structure": {"cell": {"a": 6.317, "b": 16.903, "c": 6.488, "beta": 96.33}, "sites": [["C", "4e", 0.0527, 0.0935, 0.1838], ["C", "4e", 0.3575, 0.1831, 0.2565], ["H", "4e", 0.0419, 0.5152, 0.8057], ["H", "4e", 0.0557, 0.2129, 0.1371], ["H", "4e", 0.1435, 0.6219, 0.5748], ["H", "4e", 0.2171, 0.0488, 0.4511], ["H", "4e", 0.2182, 0.5381, 0.4336], ["H", "4e", 0.2902, 0.1983, 0.759], ["H", "4e", 0.3566, 0.6443, 0.1186], ["H", "4e", 0.4837, 0.0708, 0.2544], ["H", "4e", 0.4435, 0.7231, 0.7074], ["N", "4e", 0.1199, 0.0374, 0.3167], ["N", "4e", 0.1165, 0.5843, 0.4515], ["N", "4e", 0.1535, 0.1651, 0.1809], ["N", "4e", 0.4026, 0.241, 0.7891], ["N", "4e", 0.5054, 0.1289, 0.293], ["Cl", "4e", 0.1224, 0.6849, 0.8713], ["Cl", "4e", 0.3714, 0.0542, 0.7683]], "relaxed_in": "r²SCAN+rVV10", "before_relaxation": {"source": "a measured one from the Crystallography Open Database", "space_group": "P2_1/c", "cell": {"a": 6.437, "b": 16.934, "c": 6.653, "beta": 98.69}, "sites": [["C", "4e", 0.0453, 0.0954, 0.1822], ["C", "4e", 0.352, 0.1827, 0.2575], ["H", "4e", 0.039, 0.5045, 0.804], ["H", "4e", 0.07, 0.2034, 0.144], ["H", "4e", 0.146, 0.6178, 0.556], ["H", "4e", 0.192, 0.0513, 0.422], ["H", "4e", 0.211, 0.5485, 0.44], ["H", "4e", 0.307, 0.2059, 0.768], ["H", "4e", 0.391, 0.6408, 0.13], ["H", "4e", 0.475, 0.0812, 0.257], ["H", "4e", 0.475, 0.7292, 0.695], ["N", "4e", 0.1105, 0.0397, 0.3147], ["N", "4e", 0.1234, 0.5869, 0.4541], ["N", "4e", 0.1485, 0.1662, 0.1796], ["N", "4e", 0.4006, 0.242, 0.7888], ["N", "4e", 0.4946, 0.1277, 0.2959], ["Cl", "4e", 0.1277, 0.6846, 0.8735], ["Cl", "4e", 0.365, 0.054, 0.7703]]}}, "notes_on_the_results": {"notes": ["DFT reaches this structure both by itself and after a learned potential has taken the relaxation's first steps. No distortion of lower symmetry was looked for, except any that an order of spins or orbitals brings, so the crystal may be unstable against one.", "Through its 3 N, each C shares a corner with 1 C (C–N–C 128°). That count leaves out Cl.", "The strongest bonds, judged by their lengths, form separate C₂H₉N₅ groups and single Cl atoms, and the shortest contact between those is H–Cl at 2.06 Å. Between atoms other than H it is N–Cl at 3.07 Å.", "The relaxed crystal is itself among the listed phases, one from the Materials Project, and the Materials Project or the COD lists a sample in its space group.", "No moments survive from a start with parallel spins.", "The band gap is direct, at Γ."]}, "run_times": {"relaxation_and_ground_state": ["The learned potential PET-MAD, first guess at the structure, which DFT may not use (72 atoms): 48 s on 4 vCPUs (AMD EPYC).", "r²SCAN+rVV10 single point, 2 runs (72 atoms, 16 k-points, spin-polarised): 21 to 45 s each on 16 vCPUs (Intel Xeon).", "r²SCAN+rVV10 relaxation, 4 runs (72 atoms): from 12 s (8 k-points, 7 steps) to 38 s (64 k-points, 2 steps) on 16 vCPUs, summing to 1.9 min.", "r²SCAN+rVV10 single point with band energies, 2 runs (72 atoms, 16 k-points): 28 s (bands at 57 k-points) and 35 s (bands at 21 k-points) on 16 vCPUs (Intel Xeon).", "Together these used 67 vCPU-minutes."]}}